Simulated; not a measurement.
{"formula": "Ag2Zn3Al4", "space_group": "P3m1", "property": "electric field gradients and quadrupole couplings", "method": {"name": "r²SCAN", "program": "dft", "known_error": "In our tests on 74 crystals, 83 quadrupole couplings of various elements lay typically 10% from the measured ones, and within 25% four times in five, though small ones can be far off."}, "notes": ["The gradients are for atoms at rest. Vzz is the tensor's principal value of largest size. A coupling is the size of eQVzz/h, for the isotope's tabulated quadrupole moment Q (Stone, IAEA, INDC(NDS)-0833, 2021). A site's number counts its element's sites in the structure's order."], "caution": "Some of these results are doubtful; see the notes after them.", "values": {"sites": {"Ag1": {"Vzz_1e21_V_per_m2": 2.63, "asymmetry": 0.0}, "Ag2": {"Vzz_1e21_V_per_m2": 2.66, "asymmetry": 0.0}, "Zn1": {"Vzz_1e21_V_per_m2": -2.27, "asymmetry": 0.0, "isotope": "67Zn", "quadrupole_coupling_size_MHz": 6.71, "highest_NQR_line_MHz": 2.01}, "Zn2": {"Vzz_1e21_V_per_m2": -1.31, "asymmetry": 0.0, "isotope": "67Zn", "quadrupole_coupling_size_MHz": 3.86, "highest_NQR_line_MHz": 1.16}, "Zn3": {"Vzz_1e21_V_per_m2": -2.2, "asymmetry": 0.0, "isotope": "67Zn", "quadrupole_coupling_size_MHz": 6.5, "highest_NQR_line_MHz": 1.95}, "Al1": {"Vzz_1e21_V_per_m2": 0.25, "asymmetry": 0.0, "Vzz_axis": "along c", "isotope": "27Al", "quadrupole_coupling_size_MHz": 0.886, "highest_NQR_line_MHz": 0.266}, "Al2": {"Vzz_1e21_V_per_m2": -0.1, "asymmetry": 0.0, "Vzz_axis": "along c (towards a neighbouring Ag)", "isotope": "27Al", "quadrupole_coupling_size_MHz": 0.357, "highest_NQR_line_MHz": 0.107}, "Al3": {"Vzz_1e21_V_per_m2": -0.32, "asymmetry": 0.0, "Vzz_axis": "along c", "isotope": "27Al", "quadrupole_coupling_size_MHz": 1.14, "highest_NQR_line_MHz": 0.342}, "Al4": {"Vzz_1e21_V_per_m2": 0.33, "asymmetry": 0.0, "Vzz_axis": "along c", "isotope": "27Al", "quadrupole_coupling_size_MHz": 1.18, "highest_NQR_line_MHz": 0.355}}}, "structure": {"cell": {"a": 2.848, "c": 20.486}, "sites": [["Ag", "1a", 0, 0, 0], ["Ag", "1a", 0, 0, 0.2165], ["Zn", "1a", 0, 0, 0.4329], ["Zn", "1b", "1/3", "2/3", 0.1074], ["Zn", "1b", "1/3", "2/3", 0.7642], ["Al", "1a", 0, 0, 0.6555], ["Al", "1a", 0, 0, 0.8712], ["Al", "1b", "1/3", "2/3", 0.3267], ["Al", "1b", "1/3", "2/3", 0.5423]], "relaxed_in": "r²SCAN", "starting_structure": "a calculated one from the Alexandria database"}, "ground_state": {"method": "r²SCAN", "program": "dft", "energy_above_hull_meV_per_atom": 92, "magnetic_order": "none"}, "notes_on_the_results": {"notes": ["At Al2, a coarser mesh of k-points changes the gradient by 7%.", "By Löwdin's projections, Al1's p orbital along the axis of Vzz holds 0.87 electrons, and the two across it 0.73 each on average; Al3's p orbital along the axis of Vzz holds 1.06 electrons, and the two across it 0.77 each on average; Al4's p orbital along the axis of Vzz holds 0.85 electrons, and the two across it 0.73 each on average. These counts move charge from anions to cations, so they compare only between sites with like neighbours, and to about 0.03 electron. In our tests such counts followed large changes of a gradient, but not always those of about 10%.", "At Ag1, Ag2, Zn1, Zn2 and Zn3, a coarser mesh of k-points may change the gradient by up to a quarter, or by 0.04 × 10²¹ V/m² where it is small."]}, "run_times": {"this_property": ["r²SCAN single point with electric field gradients, 2 runs (9 atoms): 18 s (3,364 k-points) and 18 s (1,800 k-points) on 16 vCPUs (Intel Xeon).", "r²SCAN single point (9 atoms, 867 k-points): 51 s on 4 vCPUs (Intel Xeon).", "Together these used 13 vCPU-minutes."]}}